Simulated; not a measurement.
{"formula": "K2HgTeSe", "space_group": "P2_1/m", "property": "effective masses", "method": {"name": "r²SCAN+rVV10 without spin–orbit coupling or phonons, as the bare bands' conductivity masses, averaged over each edge's carriers at 300 K", "program": "The DFT code and BoltzTraP2 26.3.1", "known_error": "In our tests against HSE06 with spin–orbit coupling, r²SCAN's mean masses were 8% off for the electrons of 12 semiconductors and 13% off for the holes of nine, which were mostly too light."}, "notes": ["A carrier's mass is the harmonic mean over directions.", "The distance to the next band is the least at one k-point, among the states within 0.1 eV of the edge.", "Spin–orbit coupling on its heavy atoms can change the masses markedly.", "Coordinates of k are in the reciprocal axes of the conventional cell.", "The remaining notes are on the crystal's structure and ground state.", "Without spin–orbit coupling, a narrow gap in r²SCAN+rVV10 of a compound of Sb, Te, Hg or Tl can be too wide as well as too narrow."], "caution": "The crystal's structure or ground state is in some doubt; see the notes after the results.", "values": {"electron_mass_mₑ": 0.33, "electron_masses_by_direction_mₑ": {"along b": 0.15, "at 21° from [101]": 0.51, "at 7° from [10−1]": 3.2}, "electron_density_of_states_mass_mₑ": 0.6, "effective_density_of_conduction_states_at_300_K_per_cm3": 1.2e+19, "conduction_bottom_at": "zone-boundary point k = (0.5, 0, 0)", "distance_to_the_next_conduction_band_eV": 0.71, "hole_mass_mₑ": 0.64, "hole_masses_by_direction_mₑ": {"along b": 0.25, "at 2° from [101]": 2.0, "at 16° from [10−1]": 6.1}, "hole_density_of_states_mass_mₑ": 1.2, "effective_density_of_valence_states_at_300_K_per_cm3": 3.3e+19, "valence_top_at": "Γ", "distance_to_the_next_valence_band_eV": 0.16}, "structure": {"cell": {"a": 7.61, "b": 4.69, "c": 9.847, "beta": 98.06}, "sites": [["K", "2e", 0.1518, 0.25, 0.3553], ["K", "2e", 0.2329, 0.25, 0.9232], ["Hg", "2e", 0.5169, 0.25, 0.6807], ["Te", "2e", 0.6938, 0.25, 0.3788], ["Se", "2e", 0.7943, 0.25, 0.8588]], "relaxed_in": "r²SCAN+rVV10", "starting_structure": "a calculated one from the Alexandria database"}, "ground_state": {"method": "r²SCAN+rVV10", "program": "dft", "energy_above_hull_meV_per_atom": 21, "magnetic_order": "none"}, "notes_on_the_results": {"notes": ["The remaining notes are on the crystal's structure and ground state.", "The crystal's relaxation moved far from the starting structure."]}, "run_times": {"this_property": ["r²SCAN+rVV10 single point with band energies, 6 runs (10 atoms, 24 k-points): from 13 s (bands at 52 k-points) to 27 s (bands at 128 k-points) on 16 vCPUs (Intel Xeon), summing to 2.2 min.", "BoltzTraP2, band interpolation and Boltzmann transport (10 atoms, 5 bands, 669 irreducible k-points): 29 s on 4 vCPUs (AMD EPYC).", "Together these used 37 vCPU-minutes."]}}